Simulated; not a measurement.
{"formula": "Ba2YAlSe5", "space_group": "P-1", "property": "point defect", "of": {"defect": "Mg on Al's site"}, "method": {"name": "HSE06 supercell at one k-point, with the atoms held where r²SCAN+rVV10 left them after a search in PBEsol, and corrected for its size", "program": "VASP 6.6.1, with our DFT code for the band gap and the permittivities, and pydefect 0.10.1 for the correction", "known_error": "Only two deep acceptors' levels were checked, which were 0.06 and 0.13 eV deeper than measured; it binds localised holes less deeply than our study in r²SCAN, by up to 2 eV in the widest gaps."}, "notes": ["Charges from +1 to −1 were calculated, in a supercell of 54 atoms whose images lie 10.6 Å apart. There, at one mean-value k-point, away from Γ, VASP relaxed ten defect structures with PBEsol, and then, with r²SCAN+rVV10, the best at each charge that the defect held. A relaxation stops, often at its first step in the second functional, once it is predicted to gain under 4 meV more in the first or 8 meV in the second, and that gain is counted. One that runs out of steps may have up to 50 meV left. The size correction (after Kumagai and Oba) uses a static permittivity of 11.5 to 12.5 by axis.", "This Mg has no valence electron left to give once the defect's charge is −1, so at +1 the further holes are on the host's atoms. Only the nearest neighbours are listed, so longer bonds may be left out.", "The remaining notes are on the crystal's structure and ground state.", "The gap in r²SCAN+rVV10 is typically 20 to 30% too narrow, by our tests."], "caution": "Some of these results are doubtful; see the notes after them.", "values": {"host_band_gap_eV": 2.53, "stable_charges": null, "transition_levels": [{"charges": "+1/0", "above_valence_band_eV": null, "below_conduction_band_eV": null}, {"charges": "0/-1", "above_valence_band_eV": null, "below_conduction_band_eV": null}]}, "structure": {"cell": {"a": 7.293, "b": 8.683, "c": 9.424, "alpha": 103.57, "beta": 102.9, "gamma": 107.46}, "sites": [["Ba", "2i", 0.1308, 0.4759, 0.2893], ["Ba", "2i", 0.1627, 0.991, 0.2951], ["Y", "2i", 0.4977, 0.2295, 0.998], ["Al", "2i", 0.3044, 0.3717, 0.6899], ["Se", "2i", 0.008, 0.7582, 0.5057], ["Se", "2i", 0.2037, 0.9108, 0.9453], ["Se", "2i", 0.2117, 0.4076, 0.9252], ["Se", "2i", 0.4815, 0.6499, 0.6876], ["Se", "2i", 0.488, 0.1866, 0.6852]], "relaxed_in": "r²SCAN+rVV10", "starting_structure": "a guess, made by putting other elements into another crystal's structure, and relaxing or resizing it with learned potentials"}, "ground_state": {"method": "r²SCAN+rVV10", "program": "our DFT code", "energy_above_hull_meV_per_atom": 0, "magnetic_order": "none"}, "notes_on_the_results": {"notes": ["VASP then ran HSE06 on four of the defect's structures and on the perfect cell, with the atoms held. Those are the states that were stable in r²SCAN or might become so, and the hybrid hasn't tested any other charge. The valence-band top is the perfect cell's highest level, moved by r²SCAN's step from its k-point to the true top, and the gap of 2.5 eV is HSE06's by our DFT code.", "As the Fermi level rises through the gap, the defect's charge seems to go from +1 to 0, then −1. (+1/0) isn't settled: at a charge of 0, the study in r²SCAN, with self-interaction taken out, traps its hole, and the hybrid binds it less than that study does, and by under 0.6 eV if at all, on a structure from that study. The charge of +1 may not be stable at all, since the state at a charge of 0 may lie lower. (0/−1) isn't settled: at a charge of 0, the study in r²SCAN, with self-interaction taken out, traps its hole, and the hybrid binds it less than that study does, and by under 0.6 eV if at all, on a structure from that study. Whatever that state's energy, the charges +1 and −1 cross 0.26 eV above the valence-band top and 2.27 eV below the conduction-band bottom, so the acceptor level is at least that deep.", "Counting from the valence-band top, the study from r²SCAN+rVV10's energies, in the same gap, has (0/−1) at 0.67 eV. That study's energy at a charge of 0 isn't plain r²SCAN's, whose self-interaction tends to spread a carrier. The trapped hole's energy is taken from its orbital, as calculated in the same structure without that carrier.", "At a charge of −1, it has 4 Se at 2.46 to 2.59 Å, where Al had 4 Se at 2.34 to 2.44 Å. At a charge of +1, it has 4 Se at 2.40 to 2.54 Å, where Al had 4 Se at 2.34 to 2.44 Å, and lies 0.6 Å off the site, and one Se atom has moved 0.9 Å off its site, and two Se have formed a bond of 2.47 Å.", "With self-interaction taken out, the study in r²SCAN traps a hole 0.67 eV from the valence-band top, at a charge of 0. Methods can differ by half an eV or more on such a carrier, even on one structure.", "These further numbers aren't settled. A state at a charge of 0 isn't counted, since a carrier is bound less than in r²SCAN with its self-interaction taken out. If it is counted, then by HSE06's own states, at +1, 0 and −1, (+1/0) lies 0.15 eV above the valence-band top, and (0/−1) lies 0.37 eV above the valence-band top.", "No starting structure put a second hole into the first one's distortion, so a state with two may lie lower than any here, which would deepen its level or add one.", "HSE06 often makes so wide a gap too narrow, by a few tenths of an eV or, in the widest, by over 2 eV, so levels may lie further from one edge or both than is given, and one just inside the true gap may be missed."]}, "run_times": {"this_property": ["Our DFT code, r²SCAN single point (18 atoms, 24 k-points): 19 s on 4 vCPUs (AMD EPYC).", "Our DFT code, r²SCAN single point (18 atoms, 80 k-points): 17 s on 16 vCPUs (AMD EPYC).", "Our DFT code, r²SCAN single point with band energies, 3 runs (18 atoms, 24 k-points): from 10 s (bands at 14 k-points) to 22 s (bands at 93 k-points) on 16 vCPUs (AMD EPYC), summing to 44 s.", "Our DFT code, HSE06 single point with band energies (18 atoms, 24 k-points, bands at 1 k-point): 3.9 min on 32 vCPUs (Intel Xeon).", "Our DFT code, r²SCAN single point with band energies (18 atoms, 36 k-points, bands at 4 k-points): 8 s on 16 vCPUs (AMD EPYC).", "Our DFT code, r²SCAN DFPT Γ-point phonons, permittivity and Born charges with their ground state (18 atoms, 36 k-points, further k-points of its own for the field's response): 94 s on 16 vCPUs (AMD EPYC).", "pydefect, finite-size charge corrections, 19 runs: 1 to 3 s each on 4 vCPUs, summing to 40 s.", "Its runs, timed or not, include those on the perfect crystal, and the semilocal search for the defect's structures."]}}